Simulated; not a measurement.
{"material": "amorphous SiO₂/largely crystalline HfO₂ with an oxide layer of 75% Al and 25% V", "family": "dipole layers between amorphous silica and largely crystalline hafnia", "design": {"dopant": "V", "codopant": "Al", "share": 75}, "added_cations_1e14_per_cm2": {"Al": 5.44, "V": 1.81}, "method": "Learned potentials made this structure. NEP89 quenched the two films, and PET-MAD relaxed them, and then, with every mass set to 25 u, melted the middle of the stack at 5000 K, held it at 3200 K for 4.5 ps, cooled it to 1400 K in 9 ps and then to 100 K, and relaxed it. r²SCAN at 500 eV (PAW, Γ point, dipole correction) then relaxed it for up to 12 steps, towards 0.12 eV/Å. Atoms tagged 0 stayed where the potentials put them, and those tagged 2 moved as one body. The undoped stacks' and crystalline oxides' values were calculated beforehand in the DFT code, with the same PAW files. A threshold shift is the vacuum step of a blank, which is the same stack with a layer of HfO₂, less this stack's.", "check_against_measurements": "This method missed its check: for six elements, differences between mean shifts were 0.32 V off, where 0.25 was allowed and predicting no change gives 0.44. That supports a large change's direction, and not its size. The other quantities are unchecked. Measured with Al alone, in other stacks: +40 mV for each 10¹⁴/cm² (Suarez-Segovia et al., IEEE Electron Device Letters), and +0.12 V for 0.56 nm of its oxide (Zheng et al., IEEE Transactions on Electron Devices, 2022). No measured shift was compared for V.", "limits": "There is no silicon channel, gate metal or fixed charge, and the layer was put at the interface by hand. The potentials have no explicit long-range electrostatics. PET-MAD's energies favour large dipoles more than r²SCAN's do, so it probably exaggerates differences between layers. The slab's free faces can set its gap. The melt's height is fixed by an assumed volume for each oxide, which the added thickness mostly repeats.", "note": "This is one small glass. Its step scatters from glass to glass by 0.6 to 1.2 V, depending on the layer, so only the mean of many is a prediction. A state's shares are as the DFT code divides it among the atoms, and another division would give other shares.", "zero_of_the_shifts": "The blank only adds HfO₂ to HfO₂, which should shift nothing, yet its vacuum step lies 0.26 ± 0.05 V from that of the stack with no layer, for an unknown cause. So the zero of these shifts is unsure by about that much, and those from the blank were mostly more negative than the measured ones.", "threshold_shift_of_all_cells_V": {"mean": 0.284, "standard_error": 0.077, "cells": 127, "mean_from_the_stack_with_no_layer": 0.555}, "r2SCAN": {"vacuum_step_hafnia_less_silica_eV": -1.525, "slab_gap_eV": 2.142, "highest_filled_state_shares": {"O": 0.94, "Si": 0.01, "Hf": 0.01, "V": 0.0, "Al": 0.05}, "lowest_empty_state_shares": {"O": 0.28, "Si": 0.0, "Hf": 0.03, "V": 0.69, "Al": 0.0}, "threshold_shift_V": 0.758, "largest_force_left_eV_per_angstrom": 0.092, "dopants": {"Al": {"effective_coordination_number": 3.9, "oxygen_bond_angstrom": 1.774, "share_of_its_oxygens_on_Si": 0.24, "share_of_its_oxygens_on_Hf": 0.65}, "V": {"effective_coordination_number": 3.65, "oxygen_bond_angstrom": 1.703, "share_of_its_oxygens_on_Si": 0.12, "share_of_its_oxygens_on_Hf": 0.88}}, "Si_O_Si_bridges": 44, "oxygens_on_one_Si": 8, "O_O_bonds": 0}, "structure_from_the_learned_potentials": {"cell_angstrom": [10.5, 10.5, 29.0], "elements": "O Si Si O O Si Si O O Si O O O O O O Si Si O O O O O Si O O O O O Si O O Si Si Si O O O O O Si O Si O O Si O Si O O O O O O Si Si Si O Si O Si O O O O O Si Si Si O O O O O Hf O O O O O Hf O Hf O Hf O O O O Hf O O O O O Hf O Hf Hf O Hf O O Hf Hf O O O O Hf O O Hf O O Hf Hf O Hf Hf O Hf Hf O O O Hf O O O O Hf O Hf O O Hf Hf O O O O O O V O O O O Al O O O O Al Al Al O V O O Al O Al O O", "tags": "1000100101101101111100110000111110100111001011001001100111001011001001112222122121212212112222211222212112121122122112121111112121122112221111111111111111111111111111", "positions_angstrom": [[1.47, 3.093, 11.083], [0.858, 0.258, 6.648], [0.683, 7.931, 6.3], [0.767, 7.976, 7.931], [7.699, 2.688, 11.135], [5.648, 7.048, 6.555], [1.409, 3.101, 6.713], [5.872, 4.796, 11.769], [6.904, 7.275, 5.503], [3.989, 0.746, 11.782], [0.075, 9.44, 12.103], [8.52, 2.298, 8.176], [6.821, 3.385, 13.638], [6.102, 7.584, 11.665], [2.857, 6.079, 8.02], [2.678, 10.376, 12.322], [2.362, 6.322, 12.017], [7.21, 3.931, 12.153], [9.677, 7.104, 11.057], [1.927, 8.966, 10.252], [10.346, 3.455, 6.455], [1.143, 9.414, 5.766], [9.378, 2.527, 15.559], [9.446, 8.743, 11.119], [4.306, 6.373, 5.899], [8.108, 4.556, 6.954], [7.948, 8.412, 7.587], [8.141, 2.042, 5.703], [7.977, 9.27, 11.579], [8.204, 3.128, 9.619], [2.298, 6.281, 15.014], [2.194, 6.208, 10.426], [5.228, 6.244, 11.454], [8.178, 8.204, 5.967], [6.392, 9.104, 11.152], [1.36, 10.481, 8.171], [1.685, 6.778, 5.772], [3.41, 1.518, 10.388], [6.381, 9.325, 9.566], [1.931, 7.809, 12.635], [8.206, 0.493, 6.256], [6.148, 6.028, 7.703], [1.658, 3.698, 12.62], [6.993, 0.261, 7.351], [4.525, 1.65, 12.986], [1.662, 9.255, 11.83], [1.627, 2.932, 8.3], [8.802, 3.104, 6.779], [9.905, 9.34, 9.67], [5.395, 8.51, 7.284], [6.852, 3.969, 9.205], [9.441, 4.224, 9.89], [4.73, 6.3, 9.917], [9.749, 0.4, 6.77], [2.838, 5.842, 6.426], [2.468, 2.796, 9.814], [8.973, 5.692, 10.612], [8.345, 5.1, 12.002], [6.639, 9.308, 8.02], [1.596, 1.596, 6.08], [8.958, 0.951, 15.752], [2.412, 4.269, 6.14], [3.924, 6.32, 12.412], [5.219, 10.136, 11.605], [9.667, 7.594, 5.777], [8.064, 9.692, 5.262], [3.348, 5.617, 9.45], [0.899, 9.18, 9.022], [7.376, 5.182, 8.272], [8.086, 6.207, 9.335], [0.851, 2.957, 13.761], [3.515, 4.025, 9.624], [4.545, 6.553, 21.927], [4.215, 8.302, 23.738], [3.067, 10.053, 23.312], [7.024, 4.803, 23.692], [5.815, 4.842, 20.142], [9.468, 8.306, 23.735], [7.067, 10.056, 21.732], [8.27, 1.54, 19.71], [0.403, 1.303, 22.206], [0.667, 4.342, 16.474], [5.66, 4.802, 22.214], [8.82, 9.516, 19.316], [3.07, 3.052, 23.31], [1.772, 4.808, 23.688], [1.254, 9.576, 17.795], [7.073, 6.547, 21.73], [3.223, 3.688, 15.833], [10.039, 8.457, 18.247], [4.543, 3.053, 21.919], [4.541, 10.056, 21.928], [9.794, 6.556, 21.922], [1.77, 1.303, 23.678], [9.467, 4.808, 23.738], [2.158, 6.664, 19.435], [6.366, 8.421, 15.546], [8.323, 6.553, 23.315], [5.658, 1.305, 22.217], [9.465, 1.299, 23.734], [8.321, 3.054, 23.32], [3.213, 5.757, 17.656], [1.817, 3.057, 21.726], [3.584, 2.003, 17.179], [4.604, 3.267, 14.238], [7.073, 3.053, 21.734], [5.835, 1.322, 20.128], [9.793, 3.057, 21.93], [0.56, 6.564, 18.062], [5.729, 10.29, 15.981], [9.787, 10.053, 21.917], [7.026, 8.303, 23.684], [9.691, 4.988, 17.93], [1.817, 10.05, 21.725], [1.822, 6.552, 21.726], [6.646, 3.086, 19.44], [7.457, 7.037, 16.456], [4.212, 1.307, 23.738], [7.335, 3.358, 15.775], [3.069, 6.552, 23.313], [7.355, 2.879, 17.603], [6.957, 10.122, 19.614], [6.995, 6.378, 19.629], [2.214, 3.086, 18.457], [0.677, 4.755, 19.979], [4.889, 3.373, 18.148], [0.408, 4.807, 22.211], [3.217, 3.824, 12.984], [1.774, 8.305, 23.682], [8.245, 4.679, 19.378], [0.694, 8.242, 20.035], [8.321, 10.052, 23.314], [7.024, 1.307, 23.693], [2.219, 9.934, 19.587], [6.215, 8.274, 20.067], [4.214, 4.799, 23.733], [0.407, 8.306, 22.207], [5.656, 8.304, 22.214], [6.212, 10.203, 17.799], [1.224, 9.008, 15.153], [3.325, 0.796, 18.798], [0.545, 1.015, 19.959], [6.044, 6.282, 17.779], [8.5, 6.948, 18.311], [9.713, 1.393, 18.845], [9.463, 0.533, 17.271], [10.024, 7.394, 14.094], [1.246, 5.309, 12.582], [5.69, 4.636, 15.709], [2.242, 5.152, 16.275], [8.387, 5.159, 16.294], [10.019, 2.93, 18.36], [9.582, 0.03, 14.636], [3.201, 4.904, 20.128], [1.237, 7.382, 14.344], [0.67, 2.834, 15.487], [9.898, 8.883, 14.919], [3.26, 8.243, 19.513], [2.081, 3.712, 19.959], [9.057, 8.386, 16.405], [7.363, 1.047, 15.539], [4.829, 4.98, 17.322], [3.711, 10.373, 16.264], [1.951, 10.192, 16.232], [5.111, 1.94, 15.721], [1.64, 1.471, 16.191]]}, "structure_after_r2SCAN": {"cell_angstrom": [10.5, 10.5, 29.0], "elements": "O Si Si O O Si Si O O Si O O O O O O Si Si O O O O O Si O O O O O Si O O Si Si Si O O O O O Si O Si O O Si O Si O O O O O O Si Si Si O Si O Si O O O O O Si Si Si O O O O O Hf O O O O O Hf O Hf O Hf O O O O Hf O O O O O Hf O Hf Hf O Hf O O Hf Hf O O O O Hf O O Hf O O Hf Hf O Hf Hf O Hf Hf O O O Hf O O O O Hf O Hf O O Hf Hf O O O O O O V O O O O Al O O O O Al Al Al O V O O Al O Al O O", "tags": "1000100101101101111100110000111110100111001011001001100111001011001001112222122121212212112222211222212112121122122112121111112121122112221111111111111111111111111111", "positions_angstrom": [[1.415, 3.04, 11.006], [0.858, 0.258, 6.648], [0.683, 7.931, 6.3], [0.767, 7.976, 7.931], [7.696, 2.652, 11.1], [5.648, 7.048, 6.555], [1.409, 3.101, 6.713], [5.832, 4.765, 11.738], [6.904, 7.275, 5.503], [3.964, 0.689, 11.715], [0.073, 9.415, 12.086], [8.52, 2.298, 8.176], [6.753, 3.312, 13.551], [6.085, 7.55, 11.672], [2.857, 6.079, 8.02], [2.678, 10.315, 12.305], [2.33, 6.25, 12.007], [7.169, 3.892, 12.095], [9.688, 7.082, 11.028], [1.932, 8.931, 10.238], [10.346, 3.455, 6.455], [1.143, 9.414, 5.766], [9.229, 2.417, 15.385], [9.447, 8.716, 11.103], [4.306, 6.373, 5.899], [8.108, 4.556, 6.954], [7.948, 8.412, 7.587], [8.141, 2.042, 5.703], [7.974, 9.221, 11.572], [8.208, 3.124, 9.605], [2.15, 6.222, 14.941], [2.18, 6.152, 10.415], [5.198, 6.221, 11.444], [8.178, 8.204, 5.967], [6.39, 9.061, 11.146], [1.36, 10.481, 8.171], [1.685, 6.778, 5.772], [3.376, 1.463, 10.334], [6.401, 9.293, 9.566], [1.884, 7.744, 12.599], [8.206, 0.493, 6.256], [6.148, 6.028, 7.703], [1.568, 3.65, 12.534], [6.993, 0.261, 7.351], [4.495, 1.619, 12.888], [1.652, 9.199, 11.814], [1.627, 2.932, 8.3], [8.802, 3.104, 6.779], [9.904, 9.344, 9.667], [5.395, 8.51, 7.284], [6.852, 3.969, 9.205], [9.436, 4.226, 9.876], [4.712, 6.288, 9.908], [9.749, 0.4, 6.77], [2.838, 5.842, 6.426], [2.46, 2.766, 9.78], [8.963, 5.68, 10.603], [8.297, 5.078, 11.973], [6.639, 9.308, 8.02], [1.596, 1.596, 6.08], [8.777, 0.848, 15.567], [2.412, 4.269, 6.14], [3.894, 6.286, 12.407], [5.201, 10.084, 11.57], [9.667, 7.594, 5.777], [8.064, 9.692, 5.262], [3.34, 5.585, 9.441], [0.899, 9.18, 9.022], [7.376, 5.182, 8.272], [8.077, 6.207, 9.333], [0.756, 2.88, 13.65], [3.517, 3.992, 9.62], [4.352, 6.436, 21.754], [4.022, 8.185, 23.565], [2.874, 9.935, 23.139], [6.831, 4.686, 23.518], [5.628, 4.739, 19.97], [9.275, 8.188, 23.562], [6.874, 9.939, 21.559], [8.096, 1.432, 19.554], [0.21, 1.186, 22.032], [0.502, 4.235, 16.343], [5.466, 4.685, 22.04], [8.647, 9.447, 19.127], [2.876, 2.935, 23.136], [1.579, 4.691, 23.515], [1.076, 9.486, 17.648], [6.88, 6.43, 21.557], [3.07, 3.608, 15.711], [9.868, 8.35, 18.1], [4.35, 2.936, 21.746], [4.348, 9.938, 21.754], [9.601, 6.439, 21.749], [1.577, 1.186, 23.505], [9.274, 4.691, 23.565], [1.988, 6.552, 19.291], [6.226, 8.322, 15.369], [8.13, 6.436, 23.142], [5.465, 1.188, 22.044], [9.272, 1.181, 23.56], [8.128, 2.937, 23.147], [3.054, 5.647, 17.537], [1.624, 2.94, 21.552], [3.42, 1.892, 17.039], [4.493, 3.21, 14.15], [6.88, 2.936, 21.561], [5.653, 1.207, 19.954], [9.6, 2.94, 21.757], [0.399, 6.457, 17.91], [5.556, 10.187, 15.805], [9.594, 9.936, 21.744], [6.833, 8.185, 23.511], [9.534, 4.887, 17.808], [1.624, 9.933, 21.552], [1.629, 6.435, 21.552], [6.464, 2.977, 19.281], [7.304, 6.941, 16.295], [4.019, 1.19, 23.565], [7.227, 3.285, 15.646], [2.876, 6.435, 23.14], [7.196, 2.77, 17.462], [6.772, 10.011, 19.443], [6.812, 6.271, 19.457], [2.018, 2.997, 18.26], [0.474, 4.631, 19.797], [4.712, 3.272, 18.001], [0.215, 4.69, 22.038], [3.131, 3.789, 12.871], [1.581, 8.188, 23.509], [8.063, 4.575, 19.222], [0.505, 8.129, 19.877], [8.128, 9.935, 23.141], [6.83, 1.19, 23.52], [2.04, 9.832, 19.433], [6.037, 8.166, 19.894], [4.021, 4.681, 23.56], [0.214, 8.189, 22.034], [5.462, 8.187, 22.04], [6.05, 10.104, 17.616], [1.047, 8.929, 15.019], [3.135, 0.712, 18.676], [0.364, 0.919, 19.792], [5.882, 6.176, 17.609], [8.329, 6.855, 18.165], [9.526, 1.268, 18.672], [9.293, 0.432, 17.08], [9.885, 7.296, 13.948], [1.16, 5.26, 12.521], [5.544, 4.538, 15.577], [2.069, 5.056, 16.164], [8.246, 5.068, 16.151], [9.831, 2.81, 18.194], [9.361, -0.085, 14.442], [2.997, 4.768, 19.982], [1.085, 7.295, 14.239], [0.516, 2.732, 15.362], [9.731, 8.787, 14.76], [3.074, 8.135, 19.371], [1.878, 3.579, 19.778], [8.909, 8.273, 16.246], [7.185, 0.958, 15.392], [4.667, 4.877, 17.179], [3.54, 10.261, 16.132], [1.783, 10.096, 16.099], [4.929, 1.822, 15.591], [1.473, 1.368, 16.051]]}, "run_times": ["melt and quench of 2 cells with the learned potential PET-MAD, 64 runs (166 atoms): 2,394 to 5,449 s each on 4 vCPUs (AMD EPYC, Intel Xeon).", "r²SCAN relaxation, 128 runs (166 atoms): 111 to 646 s each on 16 vCPUs (AMD EPYC, Intel Xeon).", "HSE06 single point, 4 runs (166 atoms): 408 to 1,117 s each on 16 vCPUs (AMD EPYC, Intel Xeon)."]}